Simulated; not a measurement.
{"formula": "Co2FeAl", "space_group": "Fm-3m", "property": "dilute substitutional solute", "of": {"solute": "Ti"}, "method": {"name": "r²SCAN supercell, relaxed in a fixed cell and corrected for its strain", "program": "dft", "known_error": "In pure non-magnetic metals, plain r²SCAN missed 22 measured heats of solution by 0.13 eV on average and up to 0.5, 32 changes of volume by 0.6 Å³ and up to 3.8, with transition metals' the worst, and 18 bindings with a vacancy by 0.07 eV and up to 0.2, and all three heats at saturation were 0.3 to 0.7 eV too high; no compound was checked; no magnet was checked in this functional."}, "notes": ["Those differ slightly, which adds to the error of any difference between the runs, and can by itself fail a check.", "One atom of Ti took the place of one of Fe or Al or Co in a ferromagnetic supercell of 64 atoms that repeats every 9.8 Å, and the atoms were relaxed in the fixed cell. Each of three unlike sites was calculated.", "No site between the atoms was calculated. Each relaxation kept its starting symmetry, so a lower form with less would have been missed. Zero-point motion and the entropy of vibrations are left out.", "The remaining notes are on the crystal's structure and ground state.", "r²SCAN can give a metal moments that are too large, or that the real one lacks, and can choose the wrong order."], "structure": {"cell": {"a": 5.659}, "sites": [["Co", "8c", 0.25, 0.25, 0.25], ["Fe", "4a", 0, 0, 0], ["Al", "4b", 0.5, 0.5, 0.5]], "relaxed_in": "r²SCAN", "starting_structure": "a calculated one from the Materials Project"}, "values": {"replaces": "Fe", "heat_of_solution_from_its_element_eV": -1.12, "chemical_potential_of_the_replaced_atom_for_that_heat_from_its_element_eV": -0.5, "heat_of_solution_at_saturation_eV": 0.22, "change_of_volume_Å3_per_solute_atom": 3.8, "solute_moment_μB": -0.5}, "ground_state": {"method": "r²SCAN", "program": "dft", "energy_above_hull_meV_per_atom": 0, "magnetic_order": "ferromagnetic"}, "notes_on_the_results": {"notes": ["Its heat of solution on Fe is −1.12 eV, counted from ω-Ti (space group P6/mmm, lower in r²SCAN than its usual form), so dissolving it gives off heat. That is for the growth of the host that favours the solute most, with a chemical potential, counted from the element at 0 K, of −0.50 eV for Fe, in equilibrium with elemental Co and solid CoAl from the Materials Project. It would be −1.00 eV on Al and 0.61 eV on Co, in the growth that favours each. So those differences aren't site preferences. In a growth in which the host is poorest in Fe, the Ti prefers the site of Fe to that of Al by 0.17 eV. In a growth in which the host is poorest in Al, the Ti prefers the site of Fe to that of Al by 0.08 eV. In a growth in which the host is poorest in Co, the Ti prefers the site of Fe to that of Al by 0.17 eV. At saturation the heat on Fe is 0.22 eV, with chemical potentials, counted from the elements at 0 K, of −1.34 eV for Ti and −0.50 eV for Fe, in equilibrium with solid Co₂TiAl from the Materials Project. The higher that is, the less dissolves.", "Relaxing moves the nearest atoms: 8 Co by 0.02 Å outwards on average; 6 Al by 0.02 Å outwards on average. By the cell's stress and the host's bulk modulus, each atom of Ti would swell the crystal by 3.8 Å³, or 33% of a mean atom's volume. The Ti has a moment of 0.48 μB, against the host's. It changes the crystal's net moment by −4.22 μB."]}, "run_times": {"this_property": ["Choice of a supercell: 3 s on 16 vCPUs (Intel Xeon).", "r²SCAN single point, 3 runs (4 atoms, 3,456 k-points, spin-polarised): 8 to 10 s each on 4 vCPUs, summing to 27 s.", "r²SCAN single point, 6 runs (64 atoms, spin-polarised): from 27 s (3×3×3 k-mesh) to 1.9 min (6×6×6 k-mesh) on 16 vCPUs (AMD EPYC), summing to 6.2 min.", "r²SCAN relaxation in a fixed cell, 6 runs (64 atoms, 3×3×3 k-mesh, spin-polarised): from 33 s (3 steps) to 76 s (5 steps) on 16 vCPUs (AMD EPYC), summing to 4.8 min.", "r²SCAN single point, 3 runs (64 atoms, 3×3×3 k-mesh, spin-polarised): 64 s to 1.8 min each on 16 vCPUs (AMD EPYC), summing to 4.0 min.", "Together these used 4.0 vCPU-hours.", "Its runs, timed or not, include those on the perfect crystal, but not any shared ones behind its elements' energies and its competing phases."]}}